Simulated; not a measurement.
{"formula": "RbFe(SO4)2", "space_group": "P-3", "property": "electric field gradients and quadrupole couplings", "method": {"name": "r²SCAN+U (U = 2.5 eV on Fe)", "program": "dft", "known_error": "In our tests on 74 crystals, none a known magnet or with a U, 83 quadrupole couplings lay typically 10% from the measured ones, but small ones can be far off, and in four salts with nearly degenerate d orbitals Fe's Mössbauer splittings were mostly 1.6 to 3 times too large."}, "notes": ["The gradients are for atoms at rest. Vzz is the tensor's principal value of largest size. A coupling is the size of eQVzz/h, for the isotope's tabulated quadrupole moment Q (Stone, IAEA, INDC(NDS)-0833, 2021). A site's number counts its element's sites in the structure's order.", "The gradients are those of the magnetic state, whose order, uneven filling of the orbitals or slight distortion can give a site a gradient or an asymmetry that the structure's symmetry forbids. Where it makes a site's atoms differ, the largest is given. An NQR line leaves out the hyperfine field of that order, which would split it.", "The remaining notes are on the crystal's structure and ground state.", "In our tests on oxides, the gap in r²SCAN with a U missed measured ones by 0.5 eV on average, and was about as often too wide as too narrow.", "r²SCAN+U can choose the wrong magnetic order, or give one to a crystal that really has none."], "structure": {"cell": {"a": 4.871, "c": 8.328}, "sites": [["Rb", "1a", 0, 0, 0], ["Fe", "1b", 0, 0, 0.5], ["S", "2d", "1/3", "2/3", 0.2964], ["O", "2d", "1/3", "2/3", 0.1222], ["O", "6g", 0.0703, 0.36, 0.3569]], "relaxed_in": "r²SCAN+U (U = 2.5 eV on Fe)", "starting_structure": "a calculated one from the Materials Cloud three-dimensional crystals database, as copied in the data set Massive Atomic Diversity"}, "values": {"sites": {"Rb": {"Vzz_1e21_V_per_m2": 4.1, "asymmetry": 0.0, "Vzz_axis": "along c", "isotope": "87Rb", "quadrupole_coupling_size_MHz": 13.2, "highest_NQR_line_MHz": 6.62}, "Fe": {"Vzz_1e21_V_per_m2": -0.34, "asymmetry": 0.15}, "S": {"Vzz_1e21_V_per_m2": -3.05, "asymmetry": 0.0, "isotope": "33S", "quadrupole_coupling_size_MHz": 5.11, "highest_NQR_line_MHz": 2.56}, "O1": {"Vzz_1e21_V_per_m2": 12.7, "asymmetry": 0.0, "isotope": "17O", "quadrupole_coupling_size_MHz": 7.89, "highest_NQR_line_MHz": 2.37}, "O2": {"Vzz_1e21_V_per_m2": 14.4, "asymmetry": 0.15, "isotope": "17O", "quadrupole_coupling_size_MHz": 8.9, "highest_NQR_line_MHz": 2.66}}}, "ground_state": {"method": "r²SCAN+U", "program": "dft", "energy_above_hull_meV_per_atom": 0, "magnetic_order": "antiferromagnetic"}, "run_times": {"this_property": ["r²SCAN+U single point with electric field gradients (24 atoms, 144 k-points, spin-polarised): 56 s on 16 vCPUs (AMD EPYC)."]}}